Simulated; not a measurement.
{"formula": "TiNb2Sb", "space_group": "Ama2", "property": "orbital make-up of the electronic states", "method": {"name": "r²SCAN, with Löwdin's projections of the states", "program": "our DFT code", "known_error": "In our tests on 61 crystals, our DFT code and VASP agreed within 0.05 eV on a centre and 1 point on a share nine times in ten, but another choice of orbitals often changes a share by 10 to 60% of itself, and typically moves a centre by 0.1 eV, or by 0.3 for an early metal's d and 0.7 for a metal's p."}, "notes": ["Our DFT code projects the states on free atoms' orbitals, made orthogonal by Löwdin's method, and our own script averages over energy, so counts and shares are approximate.", "A shell's centre is the mean energy of the middle 80% of its filled states, over all its element's atoms, and its marks are the means around their 10% and 90% points. Its count includes its share of the bonds, so a formally empty shell has one too.", "Energies are from the Fermi level, and states are counted down to −17 eV. A shell may have gaps between its marks, so its centre is a mean and needn't be a level. Weight in a distant band can pull a mark far out, and the centre too.", "Densities of states are of both spins, and are converged to about 5%, except beside narrow peaks and in dips. Those at the Fermi level are averaged over about 0.1 eV, so beside a steep edge they take in its tail.", "The rest of the states lies in shells that aren't named, such as most elements' outer s, or in no orbital, as between the atoms. Most metals' empty p shells aren't projected on, so their neighbours' counts and shares take in part of that weight.", "These states are calculated without spin–orbit coupling, which would split Sb 5p."], "values": {"filled_shells": {"Ti 3d": {"electrons_per_atom": 2.9, "centre_eV": -1.35, "lower_mark_eV": -4.0, "upper_mark_eV": -0.2}, "Nb 4d": {"electrons_per_atom": 4.5, "centre_eV": -1.82, "lower_mark_eV": -4.7, "upper_mark_eV": -0.3}, "Sb 5s": {"electrons_per_atom": 1.4, "centre_eV": -10.57, "lower_mark_eV": -11.0, "upper_mark_eV": -8.5}, "Sb 5p": {"electrons_per_atom": 3.5, "centre_eV": -4.14, "lower_mark_eV": -5.4, "upper_mark_eV": -1.8}}, "states_at_the_fermi_level_per_eV_per_atom": 1.17, "mean_states_per_eV_per_atom_in_ranges_from_the_fermi_level": {"−1.5 to 0 eV": 1.1, "−0.3 to 0 eV": 1.29, "0 to 0.3 eV": 0.82, "0 to 1.5 eV": 0.56}, "shares_at_the_fermi_level_percent": {"Nb 4d": 52, "Ti 3d": 36, "Sb 5p": 3, "the rest": 8}, "states_at_the_fermi_level_per_eV_per_atom_of_its_element": {"Ti 3d": 1.67, "Nb 4d": 1.22, "Sb 5s": 0.023, "Sb 5p": 0.14}}, "structure": {"cell": {"a": 5.265, "b": 7.407, "c": 7.442}, "sites": [["Ti", "4b", 0.25, 0.1286, 0], ["Nb", "4a", 0, 0, 0.3848], ["Nb", "4b", 0.25, 0.3766, 0.2525], ["Sb", "4b", 0.25, 0.2569, 0.6289]], "relaxed_in": "r²SCAN", "starting_structure": "a calculated one from the Open Quantum Materials Database"}, "ground_state": {"method": "r²SCAN", "program": "our DFT code", "energy_above_hull_meV_per_atom": 14, "magnetic_order": "none"}, "notes_on_the_results": {"notes": ["Within 1.5 eV of the Fermi level the density of states, per eV and atom and averaged over about 0.1 eV, is highest (1.41) at −0.25 eV. It stays above half of that from −2.28 to +0.18 eV, which reaches beyond those 1.5 eV. Within 1.5 eV of the Fermi level it is lowest (0.31) at +0.40 eV."]}, "run_times": {"this_property": ["Our DFT code, r²SCAN single point with density of states (8 atoms, 7×7×7 k-mesh, 13×13×13 k-mesh for the density of states): 33 s on 16 vCPUs (AMD EPYC)."]}}